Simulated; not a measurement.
{"formula": "Zr2Cu2Si2AsP", "space_group": "P4mm", "property": "relaxed structure and formation energy", "method": {"name": "r²SCAN", "program": "dft", "known_error": "On compounds other than oxides and halides in our tests, it missed measured formation enthalpies by 0.06 eV per atom and volumes by 1.6% on average. Its competing phases and elements may have used any of our builds. Put on one zero, their energies agreed within 0.13 meV per atom in nine of ten, but about one magnetic run in fifty ended in another state."}, "notes": ["A learned potential took the relaxation's first steps, and DFT finished it. No distortion of lower symmetry was looked for, except any that an order of spins or orbitals brings, so the crystal may be unstable against one.", "The hull is built from a list of measured and predicted phases of these elements, in the same method. Most of those were relaxed by a learned potential and then loosely by DFT, which in a few left the potential's cell as it was.", "In our tests the cohesive energies of 22 transition metals missed by 0.4 eV per atom on average, and a compound carries its elements' errors in proportion.", "The states at the Fermi level are averaged over about 0.1 eV.", "A label such as Zr1 counts that element's sites, in the structure's order.", "Our list of phases has no other structure of this formula, so none was compared."], "structure": {"cell": {"a": 3.614, "c": 9.618}, "sites": [["Zr", "1a", 0, 0, 0], ["Zr", "1b", 0.5, 0.5, 0.4495], ["Cu", "2c", 0.5, 0, 0.7365], ["Si", "2c", 0.5, 0, 0.2252], ["As", "1a", 0, 0, 0.555], ["P", "1b", 0.5, 0.5, 0.8995]], "relaxed_in": "r²SCAN", "before_relaxation": {"source": "a calculated one from the Open Quantum Materials Database", "space_group": "P4mm", "cell": {"a": 3.63, "c": 9.603}, "sites": [["Zr", "1a", 0, 0, 0], ["Zr", "1b", 0.5, 0.5, 0.4503], ["Cu", "2c", 0.5, 0, 0.7364], ["Si", "2c", 0.5, 0, 0.2253], ["As", "1a", 0, 0, 0.5524], ["P", "1b", 0.5, 0.5, 0.9027]]}}, "values": {"formation_energy_eV_per_atom": -0.73, "energy_above_hull_meV_per_atom": 45, "cohesive_energy_eV_per_atom": 5.07, "band_gap_eV": 0.0, "states_at_fermi_level_per_eV_per_atom": 0.15, "unenhanced_sommerfeld_coefficient_mJ_per_K2_per_mol_of_atoms": 0.34, "density_g_per_cm3": 6.24, "volume_Å3_per_atom": 15.7, "magnetic_order": "none", "dimensions_of_bonding": 3, "is_polar": true, "nearest_neighbours_Å": {"Cu–P": 2.39, "Cu–As": 2.51, "Si–Si": 2.56, "Zr–P": 2.73, "Zr–As": 2.75}, "neighbours": {"Zr1": "4 P at 2.73 Å, 4 Si at 2.82 Å, 4 Cu at 3.11 Å and 4 Zr at 3.61 Å", "Zr2": "4 As at 2.75 Å, 4 Si at 2.81 Å, 4 Cu at 3.30 Å and 4 Zr at 3.61 Å", "Cu": "2 P at 2.39 Å, 2 As at 2.51 Å, 4 Cu at 2.56 Å and 4 Zr (2 at 3.11 and 2 at 3.30 Å) [CuP₂As₂ tetrahedron, angles 92 to 117°]", "Si": "4 Si at 2.56 Å and 4 Zr (2 at 2.81 and 2 at 2.82 Å)", "As": "4 Cu at 2.51 Å and 4 Zr at 2.75 Å", "P": "4 Cu at 2.39 Å and 4 Zr at 2.73 Å"}, "lowest_mixture_of_other_formulas": [{"formula": "Zr2AsP", "space_group": "P6_3/mmc", "share_of_atoms": 0.5, "formation_energy_eV_per_atom": -1.499, "structure_is_by_analogy": true}, {"formula": "Cu4Si", "space_group": "P2_13", "share_of_atoms": 0.312, "formation_energy_eV_per_atom": -0.081, "structure_is_from": "our own calculations"}, {"formula": "Si", "share_of_atoms": 0.188}], "energy_above_that_mixture_meV_per_atom": 45}, "notes_on_the_results": {"notes": ["Through its 4 P, Zr1 shares edges with 4 Zr and 4 Cu, and corners with 4 Zr (Zr–P–Zr 139°) and 8 Cu. Through its 4 As, Zr2 shares edges with 4 Zr and 4 Cu, and corners with 4 Zr (Zr–As–Zr 137°) and 8 Cu. Through its 2 As and 2 P, Cu shares edges with 4 Zr and 4 Cu, and corners with 8 Zr and 4 Cu (Cu–As/P–Cu 92 to 98°). That count leaves out Si.", "The formation energy is relative to ω-Zr (lower in r²SCAN than its usual form), fcc Cu, diamond Si, black As (not its usual form) and black P (measured enthalpies usually start from red P or else from white P, which lies higher).", "No lower state came from starting with parallel spins.", "It has no gap, as the valence and conduction bands overlap, by at least 0.68 eV."]}, "run_times": {"relaxation_and_ground_state": ["The learned potential PET-MAD, first guess at the structure, which DFT may not use (8 atoms): 19 s on 4 vCPUs (AMD EPYC).", "r²SCAN single point, 5 runs (8 atoms): from 8 s (256 k-points, light settings) to 19 s (726 k-points) on 4 vCPUs (AMD EPYC), summing to 65 s.", "r²SCAN relaxation (8 atoms, 300 k-points, 4 steps): 18 s on 4 vCPUs (AMD EPYC).", "r²SCAN single point with band energies, 2 runs (8 atoms, 384 k-points): 18 s (bands at 51 k-points) and 21 s (bands at 178 k-points) on 4 vCPUs (AMD EPYC).", "r²SCAN single point with band energies (8 atoms, 384 k-points, bands at 548 k-points): 14 s on 16 vCPUs (AMD EPYC).", "Together these used 13 vCPU-minutes."]}}